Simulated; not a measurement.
{"formula": "Ag2Ga2Te3S", "space_group": "C2", "property": "Seebeck coefficient against doping and temperature", "of": {"carriers": "electrons"}, "method": {"name": "Boltzmann equation at a constant relaxation time, on r²SCAN's bands with spin–orbit coupling and without rVV10", "program": "The DFT code and BoltzTraP2 26.3.1", "known_error": "In our tests on 18 doped crystals with gaps under 1 eV in r²SCAN, it missed 76 measured coefficients by 24 μV/K in the median, and nine in ten by under 100."}, "notes": ["BoltzTraP2 interpolated the bands from 201 k-points that symmetry leaves distinct, and misses further points near the edges by about 2 meV.", "Each mass is that of one parabolic band with as many electrons and the same conductivity or Seebeck coefficient.", "The values without an axis are for grains of all orientations side by side. In so low a symmetry the axes are the conductivity's principal ones, which are found anew at each doping and temperature.", "While one sign of carrier conducts, the coefficient depends on how the relaxation time changes with energy, and not on its length. The second set of values has scattering in proportion to the density of states, which in doped crystals missed measurements by more, nearly always falling short, and sometimes had the wrong sign.", "Doping only moves the Fermi level in the static crystal's bands, which is crude at 10²¹ per cm³. Phonon drag and polarons are left out, and whether the crystal can be so doped or so heated isn't calculated.", "The remaining notes are on the crystal's structure and ground state.", "r²SCAN+rVV10 puts Cu's and Ag's filled d levels too high, so such a compound's gap is typically 0.6 to 1.1 eV too narrow, and can close.", "With spin–orbit coupling a gap in r²SCAN+rVV10 is usually too narrow, so it needn't be nearer the real one than the gap without."], "caution": "Some of these results are doubtful; see the notes after them.", "structure": {"cell": {"a": 12.958, "b": 6.262, "c": 6.096, "beta": 116.7}, "sites": [["Ag", "4c", 0.1103, 0, 0.8224], ["Ga", "4c", 0.1204, 0.469, 0.3841], ["Te", "2a", 0, 0.7094, 0], ["Te", "4c", 0.2462, 0.2209, 0.2574], ["S", "2b", 0, 0.276, 0.5]], "relaxed_in": "r²SCAN+rVV10", "starting_structure": "a calculated one, made by putting other elements into a structure from the Materials Project or the Crystallography Open Database and relaxing it with the learned potential PET-OMat"}, "values": {"net_doping_per_cm3": [1e+18, 1e+19, 1e+20, 1e+21], "seebeck_coefficient_microvolt_per_K": {"300 K": [-217, -75, -25, null], "600 K": [-310, -138, -59, null], "900 K": [-372, -194, -99, null]}, "seebeck_coefficient_with_scattering_by_density_of_states_microvolt_per_K": {"300 K": [-166, -36, 12, null], "600 K": [-247, -79, 17, null], "900 K": [-300, -119, 8, null]}, "seebeck_coefficient_by_axis_microvolt_per_K": {"best conducting": {"300 K": [-218, -76, -25, null], "600 K": [-311, -139, -59, null], "900 K": [-373, -195, -98, null]}, "second": {"300 K": [-217, -75, -26, null], "600 K": [-310, -139, -63, null], "900 K": [-373, -196, -106, null]}, "third": {"300 K": [-217, -74, -24, null], "600 K": [-308, -136, -56, null], "900 K": [-368, -191, -93, null]}}, "conductivity_over_relaxation_time_1e18_per_ohm_m_s": {"300 K": [0.23, 1.9, 11, null], "600 K": [0.2, 1.8, 11, null], "900 K": [0.17, 1.6, 9.7, null]}, "conductivity_over_relaxation_time_by_axis_1e18_per_ohm_m_s": {"best conducting": {"300 K": [0.27, 2.3, 13, null], "600 K": [0.23, 2.1, 13, null], "900 K": [0.21, 1.9, 11, null]}, "second": {"300 K": [0.21, 1.8, 10, null], "600 K": [0.19, 1.7, 9.9, null], "900 K": [0.16, 1.5, 9.2, null]}, "third": {"300 K": [0.21, 1.8, 9.5, null], "600 K": [0.18, 1.6, 9.2, null], "900 K": [0.16, 1.4, 8.3, null]}}, "undoped_seebeck_coefficient_microvolt_per_K": {"600 K": -485, "900 K": -345}, "undoped_seebeck_coefficient_with_scattering_by_density_of_states_microvolt_per_K": {"600 K": -723, "900 K": -482}, "undoped_seebeck_coefficient_by_axis_microvolt_per_K": {"best conducting": {"600 K": -524, "900 K": -382}, "second": {"600 K": -418, "900 K": -294}, "third": {"600 K": -509, "900 K": -352}}, "undoped_conductivity_over_relaxation_time_1e18_per_ohm_m_s": {"600 K": 0.00064, "900 K": 0.021}, "undoped_conductivity_over_relaxation_time_by_axis_1e18_per_ohm_m_s": {"best conducting": {"600 K": 0.00072, "900 K": 0.024}, "second": {"600 K": 0.00062, "900 K": 0.02}, "third": {"600 K": 0.00058, "900 K": 0.019}}, "undoped_carriers_of_each_sign_per_cm3": {"600 K": 2600000000000000.0, "900 K": 1e+17}, "fermi_level_above_the_conduction_band_bottom_eV": {"300 K": [0.01, 0.13, 0.45, null], "600 K": [-0.05, 0.11, 0.42, null], "900 K": [-0.14, 0.07, 0.38, null]}, "conductivity_mass_in_electron_masses": {"300 K": [0.12, 0.14, 0.26, null], "600 K": [0.14, 0.16, 0.27, null], "900 K": [0.16, 0.18, 0.29, null]}, "seebeck_mass_in_electron_masses": {"300 K": [0.11, 0.12, 0.18, null], "600 K": [0.12, 0.13, 0.22, null], "900 K": [0.13, 0.14, 0.26, null]}, "highest_power_factor_over_relaxation_time_1e10_W_per_m_K2_s": {"300 K": 1.3, "600 K": 5.7, "900 K": 15}, "doping_at_that_power_factor_per_cm3": {"300 K": 3e+18, "600 K": 2e+20, "900 K": 2e+20}, "seebeck_coefficient_at_that_power_factor_microvolt_per_K": {"300 K": -133, "600 K": -63, "900 K": -97}, "with_a_coefficient_of_at_least_100_microvolt_per_K": {"highest_power_factor_over_relaxation_time_1e10_W_per_m_K2_s": {"600 K": 3.4, "900 K": 9.0}, "doping_at_that_power_factor_per_cm3": {"600 K": 1e+19, "900 K": 9e+19}, "seebeck_coefficient_at_that_power_factor_microvolt_per_K": {"600 K": -136, "900 K": -100}}, "gap_of_these_bands_eV": 0.86}, "ground_state": {"method": "r²SCAN+rVV10", "program": "dft", "energy_above_hull_meV_per_atom": 20, "magnetic_order": "none"}, "notes_on_the_results": {"notes": ["The bands have a gap of 0.86 eV, against a gap of 0.96 eV without spin–orbit coupling.", "Within 0.3 eV of their bottom, the conduction bands have minima at Γ (one valley).", "The undoped values hang on the gap, and the coefficient above all on the assumption that electrons and holes have the same relaxation time. At 600 K they hold only for a perfect crystal, since a real one's defects can outnumber so few carriers. At 300 K the gap is too wide for the sums to give them.", "A null Seebeck coefficient at one doping is where the Fermi level would lie over 0.5 eV beyond the gap, which wasn't calculated.", "The highest power factor is sought among the dopings of 10¹⁷ to 10²¹ per cm³ that give the coefficient the carriers' own sign, and leave the Fermi level within 0.5 eV of the gap. At 600 and 900 K it is still rising at one of those limits. At 600 and 900 K its coefficient is under 100 μV/K in size, so the carriers' own conduction of heat would leave a poor thermoelectric."]}, "run_times": {"this_property": ["r²SCAN single point, 2 runs (8 atoms): 10 s (48 k-points) and 20 s (180 k-points) on 4 vCPUs (AMD EPYC).", "r²SCAN single point with band energies (8 atoms, 120 k-points, bands at 157 k-points): 14 s on 16 vCPUs (AMD EPYC).", "r²SCAN single point with band energies (8 atoms, 120 k-points, bands at 5 k-points): 17 s on 4 vCPUs (AMD EPYC).", "r²SCAN+SOC single point with band energies, 4 runs (8 atoms, 96 k-points): from 23 s (bands at 12 k-points) to 40 s (bands at 69 k-points) on 16 vCPUs (AMD EPYC), summing to 2.1 min.", "BoltzTraP2, band interpolation and Boltzmann transport (8 atoms, 10 bands, 201 irreducible k-points): 19 s on 4 vCPUs (AMD EPYC).", "BoltzTraP2, band interpolation and search for valleys (8 atoms, 10 bands, 201 irreducible k-points): 15 s on 4 vCPUs (AMD EPYC).", "Together these used 42 vCPU-minutes."]}}